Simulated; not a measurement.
{"formula": "Hf3N", "space_group": "P6_322", "property": "orbital make-up of the electronic states", "method": {"name": "r²SCAN, with Löwdin's projections of the states", "program": "our DFT code", "known_error": "In our tests on 61 crystals, our DFT code and VASP agreed within 0.05 eV on a centre and 1 point on a share nine times in ten, but another choice of orbitals often changes a share by 10 to 60% of itself, and typically moves a centre by 0.1 eV, or by 0.3 for an early metal's d and 0.7 for a metal's p."}, "notes": ["Our DFT code projects the states on free atoms' orbitals, made orthogonal by Löwdin's method, and our own script averages over energy, so counts and shares are approximate.", "A shell's centre is the mean energy of the middle 80% of its filled states, over all its element's atoms, and its marks are the means around their 10% and 90% points. Its count includes its share of the bonds, so a formally empty shell has one too.", "What a shell has below the lowest energy that is counted, as in the 2s bands of N, O and F, is left out, so its count can be short.", "Energies are from the Fermi level, and states are counted down to −12 eV. A shell may have gaps between its marks, so its centre is a mean and needn't be a level. Weight in a distant band can pull a mark far out, and the centre too.", "Densities of states are of both spins, and are converged to about 5%, except beside narrow peaks and in dips. Those at the Fermi level are averaged over about 0.1 eV, so beside a steep edge they take in its tail.", "The rest of the states lies in shells that aren't named, such as most elements' outer s, or in no orbital, as between the atoms. Most metals' empty p shells aren't projected on, so their neighbours' counts and shares take in part of that weight.", "These states are calculated without spin–orbit coupling, which would split Hf 5d."], "values": {"filled_shells": {"Hf 5d": {"electrons_per_atom": 2.8, "centre_eV": -1.98, "lower_mark_eV": -5.6, "upper_mark_eV": -0.5}, "N 2p": {"electrons_per_atom": 4.1, "centre_eV": -5.16, "lower_mark_eV": -6.4, "upper_mark_eV": -2.8}}, "states_at_the_fermi_level_per_eV_per_atom": 0.24, "mean_states_per_eV_per_atom_in_ranges_from_the_fermi_level": {"−1.5 to 0 eV": 0.83, "−0.3 to 0 eV": 0.28, "0 to 0.3 eV": 0.47, "0 to 1.5 eV": 0.61}, "shares_at_the_fermi_level_percent": {"Hf 5d": 90, "N 2p": 3, "the rest": 7}, "states_at_the_fermi_level_per_eV_per_atom_of_its_element": {"Hf 5d": 0.29, "N 2p": 0.026}}, "structure": {"cell": {"a": 5.562, "c": 5.187}, "sites": [["Hf", "6g", 0.3464, 0, 0], ["N", "2c", "1/3", "2/3", 0.25]], "relaxed_in": "r²SCAN", "starting_structure": "a calculated one from the Alexandria database"}, "ground_state": {"method": "r²SCAN", "program": "our DFT code", "energy_above_hull_meV_per_atom": 0, "magnetic_order": "none"}, "notes_on_the_results": {"notes": ["Within 1.5 eV of the Fermi level the density of states, per eV and atom and averaged over about 0.1 eV, is highest (1.20) at −0.85 eV. It stays above half of that from −1.68 to −0.53 eV. Within 1.5 eV of the Fermi level it is lowest (0.23) at −0.05 eV."]}, "run_times": {"this_property": ["Our DFT code, r²SCAN single point with density of states (8 atoms, 448 k-points, 2,548-point k-mesh for the density of states): 86 s on 4 vCPUs (AMD EPYC)."]}}